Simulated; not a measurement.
{"material": "amorphous SiO₂/largely crystalline HfO₂ with an oxide layer of 50% B and 50% P", "family": "dipole layers between amorphous silica and largely crystalline hafnia", "design": {"dopant": "P", "codopant": "B", "share": 50}, "added_cations_1e14_per_cm2": {"B": 3.63, "P": 3.63}, "method": "Learned potentials made this structure. NEP89 quenched the two films, and PET-MAD relaxed them, and then, with every mass set to 25 u, melted the middle of the stack at 5000 K, held it at 3200 K for 4.5 ps, cooled it to 1400 K in 9 ps and then to 100 K, and relaxed it. r²SCAN at 500 eV (PAW, Γ point, dipole correction) then relaxed it for up to 12 steps, towards 0.12 eV/Å. Atoms tagged 0 stayed where the potentials put them, and those tagged 2 moved as one body. The undoped stacks' and crystalline oxides' values were calculated beforehand in the DFT code, with the same PAW files. A threshold shift is the vacuum step of a blank, which is the same stack with a layer of HfO₂, less this stack's. In trials with P alone, no chain of bonds joined the silica to the hafnia in 3 of 16 cells. The shift of such a cell is that of two separate faces with the oxide between them, and not of a bonded gate stack.", "check_against_measurements": "This method missed its check: for six elements, differences between mean shifts were 0.32 V off, where 0.25 was allowed and predicting no change gives 0.44. That supports a large change's direction, and not its size. The other quantities are unchecked. No measured shift was compared for B. No measured shift was compared for P.", "limits": "There is no silicon channel, gate metal or fixed charge, and the layer was put at the interface by hand. The potentials have no explicit long-range electrostatics. PET-MAD's energies favour large dipoles more than r²SCAN's do, so it probably exaggerates differences between layers. The slab's free faces can set its gap. The melt's height is fixed by an assumed volume for each oxide, which the added thickness mostly repeats.", "note": "This is one small glass. Its step scatters from glass to glass by 0.6 to 1.2 V, depending on the layer, so only the mean of many is a prediction. A state's shares are as the DFT code divides it among the atoms, and another division would give other shares.", "zero_of_the_shifts": "The blank only adds HfO₂ to HfO₂, which should shift nothing, yet its vacuum step lies 0.26 ± 0.05 V from that of the stack with no layer, for an unknown cause. So the zero of these shifts is unsure by about that much, and those from the blank were mostly more negative than the measured ones.", "threshold_shift_of_all_cells_V": {"mean": -0.343, "standard_error": 0.113, "cells": 126, "mean_from_the_stack_with_no_layer": -0.078}, "r2SCAN": {"vacuum_step_hafnia_less_silica_eV": -2.19, "slab_gap_eV": 3.56, "highest_filled_state_shares": {"Si": 0.0, "O": 0.93, "Hf": 0.01, "P": 0.04, "B": 0.01}, "lowest_empty_state_shares": {"Si": 0.0, "O": 0.42, "Hf": 0.58, "P": 0.0, "B": 0.0}, "threshold_shift_V": 0.407, "largest_force_left_eV_per_angstrom": 0.109, "dopants": {"B": {"effective_coordination_number": 3.42, "oxygen_bond_angstrom": 1.409, "share_of_its_oxygens_on_Si": 0.25, "share_of_its_oxygens_on_Hf": 0.5}, "P": {"effective_coordination_number": 3.92, "oxygen_bond_angstrom": 1.535, "share_of_its_oxygens_on_Si": 0.12, "share_of_its_oxygens_on_Hf": 0.62}}, "Si_O_Si_bridges": 44, "oxygens_on_one_Si": 8, "O_O_bonds": 0}, "structure_from_the_learned_potentials": {"cell_angstrom": [10.5, 10.5, 30.0], "elements": "Si Si Si O O Si O Si O O O O O Si O Si O Si O O O Si O O Si O O O O O Si Si Si O Si Si O Si O O O O Si O Si O O O O O Si Si O O O Si Si O O O Si O O Si O O O O O O O O O O Hf O Hf Hf Hf O O Hf O O O O O O Hf Hf O Hf Hf O O Hf Hf O O Hf Hf Hf O O O Hf O Hf O Hf Hf O O O O O Hf O O Hf O O O O O O O O O O Hf O O O O O Hf O O Hf O O O Hf O O P O B B O O O O O O O B O O P O P B P O O O", "tags": "011111111000010101011101111100100011001111100111110000000001000010010111211122221121122112212122121221212111221211121122111121211211222121222221111111111111111111111111", "positions_angstrom": [[6.223, 4.49, 6.867], [6.34, 4.554, 9.998], [8.376, 2.482, 11.11], [4.498, 3.734, 13.15], [8.68, 7.568, 13.438], [1.309, 5.714, 11.15], [0.784, 5.06, 9.765], [10.166, 7.488, 12.831], [0.093, 6.037, 12.204], [4.187, 0.811, 6.217], [7.568, 8.087, 6.318], [6.368, 3.982, 8.395], [7.666, 4.291, 6.119], [4.791, 7.553, 12.515], [9.73, 7.758, 7.8], [5.422, 3.346, 14.406], [4.166, 2.169, 8.411], [8.256, 2.504, 14.231], [9.373, 4.705, 8.054], [8.725, 2.275, 12.68], [3.456, 0.827, 13.266], [3.574, 10.354, 11.962], [4.89, 8.663, 6.672], [1.183, 7.726, 16.529], [7.356, 7.691, 14.374], [7.073, 6.022, 10.281], [6.15, 7.392, 13.363], [6.837, 9.055, 10.857], [3.679, 10.112, 8.51], [10.27, 10.38, 7.527], [7.289, 10.268, 9.81], [9.988, 9.17, 8.541], [6.169, 7.696, 7.127], [6.127, 0.39, 8.692], [6.431, 7.544, 10.282], [3.962, 4.809, 12.067], [9.416, 6.224, 5.77], [9.2, 7.764, 6.265], [9.615, 3.092, 10.248], [2.398, 4.64, 11.678], [4.281, 9.066, 12.621], [10.408, 8.561, 11.612], [1.287, 8.668, 10.721], [8.571, 9.499, 9.218], [10.389, 3.931, 9.066], [4.986, 7.357, 10.919], [7.87, 1.035, 10.6], [7.131, 3.483, 10.896], [1.963, 7.185, 10.801], [7.113, 9.039, 15.2], [9.216, 4.729, 6.424], [3.746, 9.859, 6.89], [6.428, 7.874, 8.751], [5.076, 3.48, 6.262], [2.205, 9.547, 6.35], [0.645, 10.102, 6.194], [0.906, 2.618, 6.525], [0.977, 9.071, 9.161], [0.717, 1.18, 5.722], [4.849, 4.64, 10.688], [3.995, 2.358, 6.791], [5.842, 6.102, 6.829], [2.51, 2.918, 6.399], [4.596, 0.791, 9.173], [4.388, 0.681, 10.789], [0.59, 2.769, 8.145], [10.373, 3.712, 5.848], [2.177, 9.863, 11.336], [10.183, 8.895, 5.499], [3.942, 6.237, 12.857], [6.995, 3.542, 14.118], [5.036, 4.014, 15.816], [9.855, 4.768, 22.679], [5.008, 9.762, 17.523], [6.039, 3.815, 20.55], [3.056, 3.768, 18.752], [1.106, 0.632, 22.972], [6.355, 8.541, 24.069], [2.851, 3.294, 24.071], [6.355, 10.015, 22.68], [3.012, 6.698, 19.677], [9.657, 3.956, 20.719], [6.354, 2.042, 22.486], [1.312, 0.743, 20.838], [4.798, 2.347, 19.937], [4.603, 1.998, 24.444], [1.105, 2.003, 24.444], [4.045, 0.159, 20.72], [5.46, 0.153, 19.259], [9.855, 3.296, 24.071], [2.856, 10.018, 22.685], [9.897, 7.405, 20.337], [6.352, 3.293, 24.071], [4.157, 7.123, 17.379], [1.105, 7.251, 24.445], [9.858, 8.545, 24.073], [3.385, 8.854, 16.763], [2.855, 2.045, 22.486], [8.482, 8.865, 20.201], [4.605, 0.631, 22.971], [4.602, 5.879, 22.964], [6.368, 0.161, 16.085], [6.358, 7.291, 22.482], [5.819, 4.565, 18.664], [8.101, 1.998, 24.442], [0.872, 10.094, 19.189], [7.376, 6.453, 15.509], [2.666, 2.164, 20.307], [8.106, 7.248, 24.438], [1.104, 5.884, 22.968], [5.172, 6.658, 18.968], [1.101, 4.445, 24.498], [7.903, 3.204, 20.522], [2.687, 9.285, 18.772], [10.416, 8.424, 18.47], [4.603, 4.439, 24.492], [1.762, 5.17, 19.299], [0.745, 5.921, 20.874], [9.861, 2.047, 22.488], [2.856, 8.543, 24.071], [8.603, 5.136, 17.327], [1.662, 1.489, 18.47], [9.494, 0.463, 19.201], [7.41, 9.975, 18.136], [8.103, 4.44, 24.494], [8.596, 5.802, 20.774], [9.857, 10.017, 22.684], [7.229, 0.46, 20.341], [1.339, 3.554, 20.69], [6.354, 4.765, 22.679], [3.152, 8.568, 20.625], [7.058, 6.987, 17.973], [4.606, 7.246, 24.438], [2.854, 7.294, 22.484], [9.866, 7.297, 22.485], [1.626, 5.744, 14.861], [8.104, 5.88, 22.967], [1.035, 8.679, 20.714], [2.852, 4.767, 22.683], [8.105, 0.629, 22.971], [4.607, 9.688, 24.496], [8.103, 9.689, 24.497], [1.107, 9.693, 24.501], [4.71, 3.237, 17.583], [5.838, 1.599, 17.651], [5.104, 8.462, 19.907], [8.213, 10.173, 19.426], [0.651, 7.941, 14.054], [0.036, 7.481, 17.402], [10.476, 3.222, 15.896], [9.512, 3.226, 14.963], [1.829, 10.422, 16.631], [5.227, 1.696, 14.636], [3.17, 2.106, 16.58], [9.268, 7.431, 16.667], [4.448, 10.176, 15.214], [10.215, 4.116, 18.86], [10.006, 4.882, 17.669], [0.278, 4.291, 16.647], [0.67, 2.009, 16.124], [1.626, 7.189, 15.047], [0.206, 6.179, 18.14], [1.874, 1.418, 16.901], [4.272, 0.714, 14.354], [8.036, 6.515, 16.915], [7.791, 1.25, 15.14], [2.944, 7.976, 14.964], [4.986, 5.54, 20.842]]}, "structure_after_r2SCAN": {"cell_angstrom": [10.5, 10.5, 30.0], "elements": "Si Si Si O O Si O Si O O O O O Si O Si O Si O O O Si O O Si O O O O O Si Si Si O Si Si O Si O O O O Si O Si O O O O O Si Si O O O Si Si O O O Si O O Si O O O O O O O O O O Hf O Hf Hf Hf O O Hf O O O O O O Hf Hf O Hf Hf O O Hf Hf O O Hf Hf Hf O O O Hf O Hf O Hf Hf O O O O O Hf O O Hf O O O O O O O O O O Hf O O O O O Hf O O Hf O O O Hf O O P O B B O O O O O O O B O O P O P B P O O O", "tags": "011111111000010101011101111100100011001111100111110000000001000010010111211122221121122112212122121221212111221211121122111121211211222121222221111111111111111111111111", "positions_angstrom": [[6.223, 4.49, 6.867], [6.352, 4.571, 9.977], [8.375, 2.487, 11.066], [4.562, 3.748, 13.011], [8.702, 7.605, 13.333], [1.32, 5.735, 11.107], [0.797, 5.071, 9.733], [10.182, 7.51, 12.741], [0.09, 6.045, 12.148], [4.187, 0.811, 6.217], [7.568, 8.087, 6.318], [6.368, 3.982, 8.395], [7.666, 4.291, 6.119], [4.779, 7.598, 12.458], [9.73, 7.758, 7.8], [5.546, 3.437, 14.231], [4.166, 2.169, 8.411], [8.388, 2.651, 14.131], [9.373, 4.705, 8.054], [8.813, 2.282, 12.612], [3.5, 0.921, 13.207], [3.562, 10.401, 11.931], [4.89, 8.663, 6.672], [1.321, 7.9, 16.346], [7.384, 7.808, 14.245], [7.078, 6.035, 10.302], [6.156, 7.479, 13.283], [6.843, 9.059, 10.857], [3.679, 10.112, 8.51], [10.27, 10.38, 7.527], [7.286, 10.267, 9.8], [9.988, 9.17, 8.541], [6.169, 7.696, 7.127], [6.127, 0.39, 8.692], [6.43, 7.554, 10.278], [3.98, 4.849, 11.984], [9.416, 6.224, 5.77], [9.2, 7.764, 6.265], [9.615, 3.097, 10.227], [2.41, 4.672, 11.646], [4.271, 9.109, 12.557], [10.394, 8.58, 11.532], [1.303, 8.694, 10.704], [8.571, 9.499, 9.218], [10.389, 3.931, 9.066], [4.959, 7.393, 10.862], [7.857, 1.038, 10.59], [7.127, 3.492, 10.884], [1.983, 7.211, 10.801], [7.218, 9.193, 15.027], [9.216, 4.729, 6.424], [3.746, 9.859, 6.89], [6.428, 7.874, 8.751], [5.076, 3.48, 6.262], [2.205, 9.547, 6.35], [0.645, 10.102, 6.194], [0.906, 2.618, 6.525], [0.977, 9.071, 9.161], [0.717, 1.18, 5.722], [4.84, 4.684, 10.599], [3.995, 2.358, 6.791], [5.842, 6.102, 6.829], [2.51, 2.918, 6.399], [4.596, 0.791, 9.173], [4.392, 0.715, 10.777], [0.59, 2.769, 8.145], [10.373, 3.712, 5.848], [2.154, 9.909, 11.338], [10.183, 8.895, 5.499], [3.982, 6.254, 12.815], [7.111, 3.657, 13.942], [5.184, 4.174, 15.609], [9.989, 5.012, 22.419], [5.095, 10.004, 17.368], [6.201, 4.05, 20.316], [3.187, 3.959, 18.502], [1.24, 0.877, 22.712], [6.489, 8.785, 23.809], [2.985, 3.539, 23.811], [6.489, 10.259, 22.42], [3.154, 6.885, 19.412], [9.811, 4.149, 20.505], [6.488, 2.287, 22.226], [1.432, 0.964, 20.574], [4.948, 2.587, 19.741], [4.737, 2.242, 24.184], [1.239, 2.247, 24.184], [4.129, 0.395, 20.433], [5.612, 0.391, 19.063], [9.989, 3.541, 23.812], [2.99, 10.262, 22.426], [10.025, 7.601, 20.065], [6.486, 3.538, 23.811], [4.379, 7.351, 17.141], [1.239, 7.495, 24.185], [9.992, 8.79, 23.813], [3.525, 9.043, 16.542], [2.989, 2.289, 22.226], [8.655, 9.114, 19.997], [4.738, 0.875, 22.711], [4.736, 6.124, 22.705], [6.512, 0.317, 15.932], [6.492, 7.536, 22.222], [5.96, 4.786, 18.436], [8.235, 2.242, 24.182], [0.985, 10.304, 18.931], [7.405, 6.601, 15.408], [2.809, 2.367, 20.041], [8.24, 7.492, 24.178], [1.238, 6.129, 22.708], [5.335, 6.875, 18.756], [1.235, 4.689, 24.238], [8.051, 3.423, 20.303], [2.773, 9.454, 18.508], [10.508, 8.634, 18.216], [4.737, 4.684, 24.232], [1.893, 5.357, 19.055], [0.878, 6.134, 20.622], [9.995, 2.292, 22.228], [2.99, 8.788, 23.811], [8.742, 5.292, 17.11], [1.787, 1.688, 18.198], [9.616, 0.69, 18.898], [7.517, 10.154, 17.939], [8.237, 4.685, 24.234], [8.717, 6.021, 20.538], [9.991, 10.262, 22.424], [7.409, 0.7, 20.127], [1.497, 3.77, 20.454], [6.488, 5.009, 22.419], [3.262, 8.757, 20.348], [7.283, 7.184, 17.863], [4.74, 7.49, 24.178], [2.988, 7.539, 22.224], [9.999, 7.541, 22.225], [1.798, 5.863, 14.773], [8.238, 6.124, 22.707], [1.148, 8.895, 20.462], [2.986, 5.012, 22.423], [8.238, 0.874, 22.711], [4.741, 9.932, 24.236], [8.237, 9.934, 24.237], [1.241, 9.938, 24.241], [4.854, 3.436, 17.372], [5.98, 1.813, 17.475], [5.225, 8.671, 19.71], [8.36, 10.394, 19.197], [0.713, 7.985, 13.915], [0.155, 7.665, 17.179], [10.63, 3.424, 15.684], [9.63, 3.455, 14.793], [1.957, 10.614, 16.356], [5.38, 1.784, 14.478], [3.348, 2.261, 16.343], [9.402, 7.576, 16.416], [4.602, 10.268, 15.051], [10.336, 4.304, 18.655], [10.142, 5.057, 17.464], [0.446, 4.461, 16.474], [0.86, 2.224, 15.829], [1.751, 7.312, 14.889], [0.315, 6.376, 17.938], [2.028, 1.605, 16.633], [4.394, 0.82, 14.222], [8.175, 6.68, 16.744], [7.958, 1.446, 15.112], [3.042, 8.125, 14.758], [5.118, 5.773, 20.607]]}, "run_times": ["melt and quench of 2 cells with the learned potential PET-MAD, 64 runs (168 atoms): 2,124 to 6,098 s each on 4 vCPUs (AMD EPYC, Intel Xeon).", "r²SCAN relaxation, 128 runs (168 atoms): 118 to 1,279 s each on 16 vCPUs (AMD EPYC, Intel Xeon).", "HSE06 single point, 4 runs (168 atoms): 417 to 1,063 s each on 16 vCPUs (AMD EPYC, Intel Xeon)."]}